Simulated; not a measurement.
{"formula": "TiCr2", "space_group": "Fd-3m", "property": "phonon-limited electrical resistivity", "method": {"name": "Harmonic phonons and their coupling to the electrons by linear response in r²SCAN, without spin–orbit coupling, and then the Boltzmann equation, whose result our own script scales to the converged plasma energy", "program": "dft", "known_error": "In our tests it gave 0.35 to 1.6 times the measured resistivities of 37 compounds, and typically 0.85 times."}, "notes": ["The mesh of phonons stands for a supercell 12 Å wide. The electrons' smearing of 0.4 eV, with which the phonons were calculated, can hide a weak charge-density wave. For the sums over the Fermi surface, the phonons and their coupling were interpolated onto a much denser mesh.", "The wire is a square one along an edge of the cubic cell, whose walls scatter every electron diffusely. Wires in other directions may differ: in our two tests on cubic metals, they gave up to 7% more in NiAl, and about twice as much in ReO₃.", "In our tests on 20 superconductors, λ in r²SCAN was typically 1.5 times the value inferred from experiment.", "The remaining notes are on the crystal's structure and ground state.", "r²SCAN puts the magnetic metals Cr, Fe and Co too low in energy beside many of their compounds, so one that has been made can seem unstable, most of all where that element is among its competing phases."], "caution": "Some of these results are doubtful; see the notes after them.", "structure": {"origin_choice": 2, "cell": {"a": 6.823}, "sites": [["Ti", "8a", 0.125, 0.125, 0.125], ["Cr", "16d", 0.5, 0.5, 0.5]], "relaxed_in": "r²SCAN", "starting_structure": "a calculated one from the Materials Project"}, "values": {"resistivity_300K_microohm_cm": 14, "resistivity_rise_300K_percent_per_K": 0.41, "resistivity_77K_microohm_cm": 1.1, "resistivity_of_8nm_wire_along_best_of_three_axes_300K_microohm_cm": 31, "current_weighted_mean_free_path_300K_nm": 11, "drude_lifetime_300K_fs": 20, "electronic_thermal_conductivity_by_wiedemann_franz_300K_W_per_m_K": 52, "plasma_energy_eV": 4.2, "root_mean_square_fermi_speed_1e6_m_per_s": 0.44, "states_of_both_spins_at_fermi_level_per_eV_per_atom": 0.46, "electron_phonon_coupling_lambda": 0.24, "transport_electron_phonon_coupling": 0.24, "phonon_energy_below_which_half_of_the_transport_coupling_lies_meV": 31, "phonon_energy_below_which_half_of_the_resistivity_at_77K_lies_meV": 26}, "ground_state": {"method": "r²SCAN", "program": "dft", "energy_above_hull_meV_per_atom": 82, "magnetic_order": "none"}, "notes_on_the_results": {"notes": ["In μΩ cm, the resistivity is 1207 times the transport coupling, λ_tr, over the square of the plasma energy in eV, times 0.89 for how fully 300 K excites the phonons, and times 0.98 for the rest: the current favours the states that scatter least, and the bands change within kT of the Fermi level. The rise with temperature and the value at 77 K are by Ziman's formula, which at 77 K lay 10 to 80% above the full Boltzmann equation in our tests.", "The mean free path isn't scaled to the converged plasma energy, and its convergence with the mesh for the Fermi surface wasn't checked. With an eighth of the points on the mesh for the Fermi surface, the resistivity comes out within 1%, and the wire's differs by under 1%. The full mesh's density of states is within 3% of the converged one. The phonons' own mesh wasn't refined. At q = (0.5, 0.5, 0.5) in the reciprocal axes of the cell that is given, where a distortion would double the primitive cell, the phonons are merely interpolated, so an instability there could be missed."]}, "run_times": {"this_property": ["r²SCAN single point, 2 runs (6 atoms): 4 s (5×5×5 k-mesh) and 6 s (10×10×10 k-mesh) on 4 vCPUs (Intel Xeon).", "r²SCAN relaxation (6 atoms, 8×8×8 k-mesh, 2 steps): 6 s on 4 vCPUs (Intel Xeon).", "r²SCAN DFPT electron–phonon coupling with its ground state, Boltzmann resistivity and Eliashberg equations (6 atoms, 432 k-points, 16-point q-mesh, 8,192-point fine k- and q-mesh): 14 min on 16 vCPUs (Intel Xeon).", "Together these used 3.9 vCPU-hours."]}}